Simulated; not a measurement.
{"formula": "IrCuIn4", "space_group": "P4/mmm", "property": "Bader charges", "method": {"name": "r²SCAN, with Bader's analysis of the density", "program": "our DFT code", "known_error": "In our tests on over 100 crystals, our DFT code's and VASP's mean charges of an element differed by 0.01 e in the median, and by about 0.3 e at most, in perchlorates, where our DFT code's match a calculation with all the electrons."}, "notes": ["A Bader charge is not an oxidation state: in a salt it's usually smaller, and in an alloy it also counts how the atoms share the space.", "Our own script averages the atoms' charges, and gives any maximum of the density on a bond between two like atoms of a non-metal or metalloid to those atoms.", "Electrons between the atoms, as in an electride, count as an atom's unless the density has a maximum there.", "The values leave out spin–orbit coupling."], "values": {"mean_charges_e": {"Ir": -1.33, "Cu": -0.52, "In": 0.46}, "mean_basin_volumes_Å3": {"Ir": 25.2, "Cu": 17.3, "In": 21.1}}, "structure": {"cell": {"a": 4.475, "c": 6.326}, "sites": [["Ir", "1a", 0, 0, 0], ["Cu", "1d", 0.5, 0.5, 0.5], ["In", "4i", 0, 0.5, 0.2511]], "relaxed_in": "r²SCAN", "starting_structure": "a calculated one from the Open Quantum Materials Database"}, "ground_state": {"method": "r²SCAN", "program": "our DFT code", "energy_above_hull_meV_per_atom": 19, "magnetic_order": "none"}, "run_times": {"this_property": ["Our DFT code, r²SCAN single point with Bader charges (6 atoms, 720 k-points): 19 s on 4 vCPUs (AMD EPYC)."]}}